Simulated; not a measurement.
{"formula": "SrGaF5", "space_group": "I4/m", "property": "orbital make-up of the electronic states", "method": {"name": "r²SCAN, with Löwdin's projections of the states", "program": "our DFT code", "known_error": "In our tests on 61 crystals, our DFT code and VASP agreed within 0.05 eV on a centre and 1 point on a share nine times in ten, but another choice of orbitals often changes a share by 10 to 60% of itself, and typically moves a centre by 0.1 eV, or by 0.3 for an early metal's d and 0.7 for a metal's p."}, "notes": ["Our DFT code projects the states on free atoms' orbitals, made orthogonal by Löwdin's method, and our own script averages over energy, so counts and shares are approximate.", "A shell's centre is the mean energy of the middle 80% of its filled states, over all its element's atoms, and its marks are the means around their 10% and 90% points. Its count includes its share of the bonds, so a formally empty shell has one too.", "What a shell has below the lowest energy that is counted, as in the 2s bands of N, O and F, is left out, so its count can be short.", "Energies are from the valence-band top, and states are counted down to −12 eV, or −17 for Ga 4s. A shell may have gaps between its marks, so its centre is a mean and needn't be a level. Weight in a distant band can pull a mark far out, and the centre too.", "The shares of the highest filled and the lowest empty state are means over any states that are degenerate with them. Those within 0.3 eV can differ, since a flatter band nearby can outweigh that state.", "The empty d shell of Sr is projected on for the shares, and not for the counts.", "The d shell of Sr is wide enough to take in part of the neighbours' states, so its weight in the filled states can be too high.", "The remaining notes are on the crystal's structure and ground state.", "The gap of a halide in r²SCAN is typically 25 to 35% too narrow, by our tests."], "caution": "Some of these results are doubtful; see the notes after them.", "structure": {"cell": {"a": 14.389, "c": 7.348}, "sites": [["Sr", "8h", 0.0494, 0.2231, 0], ["Sr", "8h", 0.2538, 0.4312, 0], ["Ga", "4c", 0, 0.5, 0], ["Ga", "4e", 0, 0, 0.2519], ["Ga", "8h", 0.1851, 0.6673, 0], ["F", "2a", 0, 0, 0], ["F", "2b", 0, 0, 0.5], ["F", "4d", 0, 0.5, 0.25], ["F", "8h", 0.0663, 0.3872, 0], ["F", "8h", 0.1209, 0.5488, 0], ["F", "8h", 0.2253, 0.2585, 0], ["F", "16i", 0.0411, 0.8766, 0.2408], ["F", "16i", 0.0986, 0.7092, 0.1748], ["F", "16i", 0.1058, 0.2398, 0.3254]], "relaxed_in": "r²SCAN", "starting_structure": "a calculated one from the Materials Project"}, "values": {"filled_shells": {"Ga 4s": {"electrons_per_atom": 0.4, "centre_eV": -5.09, "lower_mark_eV": -6.3, "upper_mark_eV": -3.4}, "Ga 4p": {"electrons_per_atom": 0.5, "centre_eV": -2.98, "lower_mark_eV": -4.7, "upper_mark_eV": -1.6}, "F 2p": {"electrons_per_atom": 5.7, "centre_eV": -1.46, "lower_mark_eV": -3.7, "upper_mark_eV": -0.3}}, "shares_within_0.3_eV_of_the_valence_band_top_percent": {"F 2p": 99, "the rest": 1}, "shares_within_0.3_eV_of_the_conduction_band_bottom_percent": {"Ga 4s": 28, "F 2p": 7, "Sr 4d": 1, "Ga 4p": 1, "the rest": 63}, "shares_of_the_highest_filled_state_percent": {"F 2p": 99, "the rest": 1}, "shares_of_the_lowest_empty_state_percent": {"Ga 4s": 27, "F 2p": 6, "Sr 4d": 1, "the rest": 67}}, "ground_state": {"method": "r²SCAN", "program": "our DFT code", "energy_above_hull_meV_per_atom": 25, "magnetic_order": "none"}, "notes_on_the_results": {"notes": ["The rest of the states lies in shells that aren't named, such as most elements' outer s, or in no orbital, as between the atoms. At the conduction-band bottom it is so large that the named shells are a poor description. Most metals' empty p shells aren't projected on, so their neighbours' counts and shares take in part of that weight.", "The remaining notes are on the crystal's structure and ground state.", "The crystal's relaxation began in space group I4 with 56 atoms in the primitive cell, and ended within 0.03 Å of the higher symmetry of space group I4/m.", "The crystal lies 25 meV per atom above another structure of this formula, one built by analogy with a form of SrAlF₅, in space group P2_1/c."]}, "run_times": {"this_property": ["Our DFT code, r²SCAN single point with density of states, 2 runs (56 atoms, 4×4×4 k-mesh, 9×9×9 k-mesh for the density of states): 8.1 to 15 min each on 16 vCPUs.", "Of these, the runs added for the analysis of the shells (methods run: r²SCAN) used 4.0 vCPU-hours.", "Of these, the runs added for the analysis of the band edges (methods run: r²SCAN) used 2.2 vCPU-hours.", "A calculation may also rest on runs that weren't added for it."]}}